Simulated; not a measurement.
{"formula": "RbAlTiO4", "space_group": "Pna2_1", "property": "electric field gradients and quadrupole couplings", "method": {"name": "r²SCAN", "program": "dft", "known_error": "In our tests on 74 crystals, 83 quadrupole couplings of various elements lay typically 10% from the measured ones, and within 25% four times in five, though small ones can be far off."}, "notes": ["The gradients are for atoms at rest. Vzz is the tensor's principal value of largest size. A coupling is the size of eQVzz/h, for the isotope's tabulated quadrupole moment Q (Stone, IAEA, INDC(NDS)-0833, 2021). A site's number counts its element's sites in the structure's order.", "The remaining notes are on the crystal's structure and ground state.", "In a wide-gap oxide of Ti, V, Nb, Ta, Mo or W, the gap in r²SCAN is typically 0 to 15% below the measured edge of absorption, by our tests."], "values": {"sites": {"Rb": {"Vzz_1e21_V_per_m2": 4.14, "asymmetry": 0.12, "isotope": "87Rb", "quadrupole_coupling_size_MHz": 13.4, "highest_NQR_line_MHz": 6.7}, "Al": {"Vzz_1e21_V_per_m2": -0.42, "asymmetry": 0.71, "Vzz_axis": "at 43° to its shortest bond (to O)", "isotope": "27Al", "quadrupole_coupling_size_MHz": 1.48, "highest_NQR_line_MHz": 0.41}, "Ti": {"Vzz_1e21_V_per_m2": 0.96, "asymmetry": 0.78, "isotope": "49Ti", "quadrupole_coupling_size_MHz": 5.74, "highest_NQR_line_MHz": 1.15}, "O1": {"Vzz_1e21_V_per_m2": 2.35, "asymmetry": 0.27, "isotope": "17O", "quadrupole_coupling_size_MHz": 1.46, "highest_NQR_line_MHz": 0.431}, "O2": {"Vzz_1e21_V_per_m2": 1.85, "asymmetry": 0.18, "isotope": "17O", "quadrupole_coupling_size_MHz": 1.15, "highest_NQR_line_MHz": 0.341}, "O3": {"Vzz_1e21_V_per_m2": 1.89, "asymmetry": 0.25, "isotope": "17O", "quadrupole_coupling_size_MHz": 1.17, "highest_NQR_line_MHz": 0.347}, "O4": {"Vzz_1e21_V_per_m2": 2.02, "asymmetry": 0.47, "isotope": "17O", "quadrupole_coupling_size_MHz": 1.25, "highest_NQR_line_MHz": 0.361}}}, "structure": {"cell": {"a": 8.823, "b": 9.625, "c": 5.619}, "sites": [["Rb", "4a", -0.0015, 0.2128, 0], ["Al", "4a", 0.2002, 0.5822, 0.0265], ["Ti", "4a", 0.1994, 0.4209, 0.5266], ["O", "4a", 0.0024, 0.5712, 0.0187], ["O", "4a", 0.227, 0.9608, 0.7318], ["O", "4a", 0.2287, 0.0475, 0.2406], ["O", "4a", 0.2467, 0.749, 0.1266]], "relaxed_in": "r²SCAN", "starting_structure": "a guess, made by putting other elements into another crystal's structure, and relaxing or resizing it with learned potentials"}, "ground_state": {"method": "r²SCAN", "program": "dft", "energy_above_hull_meV_per_atom": 5, "magnetic_order": "none"}, "notes_on_the_results": {"notes": ["By Löwdin's projections, Al's p orbital along the axis of Vzz holds 0.44 electrons, and the two across it 0.42 each on average. These counts move charge from anions to cations, so they compare only between sites with like neighbours, and to about 0.03 electron. In our tests an imbalance of under 0.2 electron followed the gradient poorly.", "The remaining notes are on the crystal's structure and ground state.", "The crystal lies 5 meV per atom above another structure of this formula, one from our own calculations in space group P6_3."]}, "run_times": {"this_property": ["r²SCAN single point with electric field gradients (28 atoms, 90 k-points): 30 s on 16 vCPUs (Intel Xeon).", "r²SCAN single point (28 atoms, 90 k-points): 35 s on 16 vCPUs (Intel Xeon).", "Together these used 17 vCPU-minutes."]}}